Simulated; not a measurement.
{"formula": "Zr4NiSi", "space_group": "P4/mcc", "property": "Bader charges", "method": {"name": "r²SCAN, with Bader's analysis of the density", "program": "our DFT code", "known_error": "In our tests on over 100 crystals, our DFT code's and VASP's mean charges of an element differed by 0.01 e in the median, and by about 0.3 e at most, in perchlorates, where our DFT code's match a calculation with all the electrons."}, "notes": ["A Bader charge is not an oxidation state: in a salt it's usually smaller, and in an alloy it also counts how the atoms share the space.", "Our own script averages the atoms' charges, and gives any maximum of the density on a bond between two like atoms of a non-metal or metalloid to those atoms.", "Electrons between the atoms, as in an electride, count as an atom's unless the density has a maximum there."], "caution": "The crystal's structure or ground state is in some doubt; see the notes after the results.", "structure": {"cell": {"a": 6.571, "c": 5.274}, "sites": [["Zr", "8m", 0.1565, 0.3363, 0], ["Ni", "2a", 0, 0, 0.25], ["Si", "2c", 0.5, 0.5, 0.25]], "relaxed_in": "r²SCAN", "starting_structure": "a calculated one from the Alexandria database"}, "values": {"mean_charges_e": {"Zr": 0.79, "Ni": -1.52, "Si": -1.64}, "mean_basin_volumes_Å3": {"Zr": 18.4, "Ni": 18.8, "Si": 21.5}}, "ground_state": {"method": "r²SCAN", "program": "our DFT code", "energy_above_hull_meV_per_atom": 40, "magnetic_order": "antiferromagnetic", "kind_of_order_is_decided_in_this_method": false}, "notes_on_the_results": {"notes": ["The remaining notes are on the crystal's structure and ground state.", "The magnetic order is undecided, since the lowest states are too close to rank with confidence. Only some starts reach its moments, and DFT often gives such a metal moments that the real one lacks, so this one's may not be real."]}, "run_times": {"this_property": ["Our DFT code, r²SCAN single point with Bader charges (24 atoms, 192 k-points, spin-polarised): 74 s on 16 vCPUs (Intel Xeon)."]}}